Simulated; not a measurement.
{"material": "Si₀.₂₈₁₂₅Ge₀.₇₁₈₇₅/Ge on Si₀.₂₈₁₂₅Ge₀.₇₁₈₇₅(001)", "family": "junctions of silicon, germanium and tin", "design": {"substrate": "Si0.28125Ge0.71875", "face": "001", "first": "Si0.28125Ge0.71875", "second": "Ge"}, "junction": "Si₀.₂₈₁₂₅Ge₀.₇₁₈₇₅/Ge on Si₀.₂₈₁₂₅Ge₀.₇₁₈₇₅(001)", "substrate": "Si0.28125Ge0.71875", "face": "001", "method": "VASP. Each layer is strained to the substrate's lattice and relaxed in r²SCAN+rVV10. Its band edges are HSE06's, plus the shift that spin–orbit coupling gives the valence edge in r²SCAN. A superlattice of the two, relaxed in r²SCAN, lines them up. An alloy's conduction edge is the centre of its lowest unfolded valley. Its valence edge comes from the centre of its cell's three top levels, split again by the standard three-band formula, with its parents' calculated splitting under this strain and the cell's own strength of spin–orbit coupling.", "check_against_measurements": {"summary": "Against 19 measured junctions on (001), the barrier for holes missed by 0.10 eV on average, which passed narrowly. Most were measured by only one laboratory each, 17 have pure silicon as one side, and only three differ in tin, by up to 10%. The four barriers for electrons all join silicon to alloys with at most 35% germanium, so those in germanium-rich or tin alloys are unchecked, as are junctions of germanium with its tin alloys, the (110) face and the gaps.", "properties": {"barrier for holes": {"bar": "met", "least_change_taken_as_resolved": "0.2 eV"}, "barrier for electrons": {"bar": "missed, with only four measured junctions against the six needed, though those were 0.05 eV off on average", "least_change_taken_as_resolved": "0.2 eV"}}}, "limits": "The atoms are at rest and the interfaces abrupt. Each layer is taken as coherent and uniform, whether or not it could be grown so. This method's gaps are mostly too small, by up to about 0.3 eV in cubic III–V compounds, 0.5 in cubic II–VI ones and 0.9 in ZnO, so it can close a narrow gap that is really open. Against the centre of the top levels in cells of 256 atoms, in r²SCAN without spin–orbit coupling, an alloy's valence edge was mostly within 0.04 eV, but up to 0.12 too low in alloys of very unlike anions, whose highest, partly localised level lay up to 0.18 above it. The small cell also mixes the valleys, so the conduction edge can lie 0.3 eV above the cell's lowest level, and is then uncertain by about 0.1.", "definition": "A barrier is the step in energy that a carrier meets in passing from the first layer into the second, as the mean of the superlattice's two interfaces. For electrons it is the second layer's conduction edge less the first's, and for holes the first layer's valence edge less the second's.", "barriers_eV": {"HSE06": {"electrons": 0.062, "holes": -0.27}, "HSE06 with spin–orbit coupling": {"electrons": 0.062, "holes": -0.292}}, "alignment_as_calculated": "of type II, with electrons in the first layer and holes in the second, whose edges lie 0.64 eV apart, though its smaller barrier is near enough to zero for the method's error to change the type", "first_layer": {"material": "Si0.28125Ge0.71875", "cell": "one special quasirandom structure of 32 atoms", "unstrained_a_by_Vegards_law_A": 5.589, "mean_strain_in_plane_percent": 0.0, "strain_along_growth_axis_percent": -0.2, "mean_tensile_stress_in_plane_GPa": 0.2, "mean_bond_lengths_A": {"Ge–Ge": 2.441, "Si–Ge": 2.401, "Si–Si": 2.365}, "band_gap_eV": {"HSE06": 1.006, "HSE06 with spin–orbit coupling": 0.931}, "HSE06_valleys_above_conduction_edge_eV": {"Δ": [0.05, 0.04, 0.0], "X": [0.18, 0.14, 0.08], "L": [0.16, 0.17, 0.14, 0.15], "Γ": [0.8]}, "splitting_of_top_two_valence_bands_from_its_parents_under_this_strain_eV": 0.0, "small_cells_own_highest_level_above_the_valence_edge_eV": 0.004, "structure_before_relaxing": {"cell_A": [[7.904, 0.0, 0.0], [0.0, 7.904, 0.0], [0.0, 0.0, 11.178]], "symbols": ["Si", "Si", "Si", "Ge", "Ge", "Si", "Ge", "Ge", "Ge", "Ge", "Ge", "Si", "Ge", "Ge", "Ge", "Si", "Ge", "Si", "Ge", "Ge", "Ge", "Ge", "Ge", "Ge", "Si", "Ge", "Ge", "Ge", "Ge", "Ge", "Ge", "Si"], "positions_A": [[0.0, 0.0, 0.699], [1.976, 0.0, 2.096], [1.976, 1.976, 3.493], [0.0, 1.976, 4.89], [0.0, 0.0, 6.288], [1.976, 0.0, 7.685], [1.976, 1.976, 9.082], [0.0, 1.976, 10.479], [0.0, 3.952, 0.699], [1.976, 3.952, 2.096], [1.976, 5.928, 3.493], [0.0, 5.928, 4.89], [0.0, 3.952, 6.288], [1.976, 3.952, 7.685], [1.976, 5.928, 9.082], [0.0, 5.928, 10.479], [3.952, 0.0, 0.699], [5.928, 0.0, 2.096], [5.928, 1.976, 3.493], [3.952, 1.976, 4.89], [3.952, 0.0, 6.288], [5.928, 0.0, 7.685], [5.928, 1.976, 9.082], [3.952, 1.976, 10.479], [3.952, 3.952, 0.699], [5.928, 3.952, 2.096], [5.928, 5.928, 3.493], [3.952, 5.928, 4.89], [3.952, 3.952, 6.288], [5.928, 3.952, 7.685], [5.928, 5.928, 9.082], [3.952, 5.928, 10.479]]}, "structure_after_relaxing": {"cell_A": [[7.904, 0.0, 0.0], [0.0, 7.904, 0.0], [0.0, 0.0, 11.156]], "symbols": ["Si", "Si", "Si", "Ge", "Ge", "Si", "Ge", "Ge", "Ge", "Ge", "Ge", "Si", "Ge", "Ge", "Ge", "Si", "Ge", "Si", "Ge", "Ge", "Ge", "Ge", "Ge", "Ge", "Si", "Ge", "Ge", "Ge", "Ge", "Ge", "Ge", "Si"], "positions_A": [[0.004, -0.023, 0.726], [1.948, 0.013, 2.085], [1.975, 1.948, 3.441], [0.03, 1.967, 4.845], [0.031, -0.028, 6.275], [1.975, -0.013, 7.683], [1.971, 1.946, 9.053], [0.005, 1.938, 10.488], [0.01, 3.976, 0.675], [1.999, 3.936, 2.086], [1.949, 5.955, 3.473], [0.005, 5.936, 4.868], [0.004, 3.979, 6.238], [1.966, 3.966, 7.681], [1.976, 5.96, 9.106], [0.009, 5.965, 10.493], [3.948, -0.027, 0.731], [5.956, -0.011, 2.064], [5.929, 1.945, 3.445], [3.921, 1.958, 4.845], [3.921, -0.001, 6.299], [5.929, -0.01, 7.677], [5.933, 1.972, 9.076], [3.947, 1.992, 10.486], [3.943, 3.979, 0.682], [5.906, 3.965, 2.063], [5.956, 5.961, 3.48], [3.948, 5.944, 4.868], [3.947, 3.951, 6.262], [5.937, 3.961, 7.675], [5.928, 5.932, 9.13], [3.943, 5.916, 10.493]]}}, "second_layer": {"material": "Ge", "cell": "four atoms", "unstrained_a_by_Vegards_law_A": 5.65, "mean_strain_in_plane_percent": -1.08, "strain_along_growth_axis_percent": 0.85, "mean_tensile_stress_in_plane_GPa": -1.7, "mean_bond_lengths_A": {"Ge–Ge": 2.436}, "band_gap_eV": {"HSE06": 0.798, "HSE06 with spin–orbit coupling": 0.702}, "HSE06_valleys_above_conduction_edge_eV": {"L": [-0.0, -0.0, -0.0, -0.0], "Δ": [0.12, 0.12, 0.3], "Γ": [0.18], "X": [0.32, 0.32, 0.49]}, "r2SCAN_splitting_of_top_two_valence_bands_eV": 0.086, "structure_before_relaxing": {"cell_A": [[3.952, 0.0, 0.0], [0.0, 3.952, 0.0], [0.0, 0.0, 5.708]], "symbols": ["Ge", "Ge", "Ge", "Ge"], "positions_A": [[0.0, 0.0, 0.713], [1.976, 0.0, 2.14], [1.976, 1.976, 3.567], [0.0, 1.976, 4.994]]}, "structure_after_relaxing": {"cell_A": [[3.952, 0.0, 0.0], [0.0, 3.952, 0.0], [0.0, 0.0, 5.698]], "symbols": ["Ge", "Ge", "Ge", "Ge"], "positions_A": [[0.0, 0.0, 0.712], [1.976, -0.0, 2.137], [1.976, 1.976, 3.561], [-0.0, 1.976, 4.986]]}}, "superlattice_before_relaxing": {"cell_A": [[7.904, 0.0, 0.0], [0.0, 7.904, 0.0], [0.0, 0.0, 33.828]], "symbols": ["Si", "Si", "Si", "Ge", "Ge", "Si", "Ge", "Ge", "Ge", "Ge", "Ge", "Si", "Ge", "Ge", "Ge", "Si", "Ge", "Si", "Ge", "Ge", "Ge", "Ge", "Ge", "Ge", "Si", "Ge", "Ge", "Ge", "Ge", "Ge", "Ge", "Si", "Si", "Si", "Si", "Ge", "Ge", "Ge", "Ge", "Si", "Ge", "Si", "Ge", "Ge", "Si", "Ge", "Ge", "Ge", "Ge", "Ge", "Ge", "Ge", "Ge", "Ge", "Ge", "Ge", "Ge", "Ge", "Ge", "Ge", "Ge", "Ge", "Ge", "Ge", "Ge", "Ge", "Ge", "Ge", "Ge", "Ge", "Ge", "Ge", "Ge", "Ge", "Ge", "Ge", "Ge", "Ge", "Ge", "Ge", "Ge", "Ge", "Ge", "Ge", "Ge", "Ge", "Ge", "Ge", "Ge", "Ge", "Ge", "Ge", "Ge", "Ge", "Ge", "Ge"], "positions_A": [[0.004, 7.881, 0.726], [1.948, 0.013, 2.085], [1.975, 1.948, 3.441], [0.03, 1.967, 4.845], [0.031, 7.876, 6.275], [1.975, 7.891, 7.683], [1.971, 1.946, 9.053], [0.005, 1.938, 10.488], [0.01, 3.976, 0.675], [1.999, 3.936, 2.086], [1.949, 5.955, 3.473], [0.005, 5.936, 4.868], [0.004, 3.979, 6.238], [1.966, 3.966, 7.681], [1.976, 5.96, 9.106], [0.009, 5.965, 10.493], [3.948, 7.877, 0.731], [5.956, 7.893, 2.064], [5.929, 1.945, 3.445], [3.921, 1.958, 4.845], [3.921, 7.903, 6.299], [5.929, 7.894, 7.677], [5.933, 1.972, 9.076], [3.947, 1.992, 10.486], [3.943, 3.979, 0.682], [5.906, 3.965, 2.063], [5.956, 5.961, 3.48], [3.948, 5.944, 4.868], [3.947, 3.951, 6.262], [5.937, 3.961, 7.675], [5.928, 5.932, 9.13], [3.943, 5.916, 10.493], [0.004, 7.881, 11.881], [1.948, 0.013, 13.241], [1.975, 1.948, 14.596], [0.03, 1.967, 16.001], [0.01, 3.976, 11.831], [1.999, 3.936, 13.242], [1.949, 5.955, 14.629], [0.005, 5.936, 16.023], [3.948, 7.877, 11.887], [5.956, 7.893, 13.22], [5.929, 1.945, 14.601], [3.921, 1.958, 16.001], [3.943, 3.979, 11.838], [5.906, 3.965, 13.219], [5.956, 5.961, 14.635], [3.948, 5.944, 16.023], [0.0, 0.0, 17.446], [1.976, 0.0, 18.87], [1.976, 1.976, 20.295], [0.0, 1.976, 21.719], [0.0, 0.0, 23.144], [1.976, 0.0, 24.568], [1.976, 1.976, 25.993], [0.0, 1.976, 27.417], [0.0, 0.0, 28.842], [1.976, 0.0, 30.266], [1.976, 1.976, 31.691], [0.0, 1.976, 33.115], [0.0, 3.952, 17.446], [1.976, 3.952, 18.87], [1.976, 5.928, 20.295], [0.0, 5.928, 21.719], [0.0, 3.952, 23.144], [1.976, 3.952, 24.568], [1.976, 5.928, 25.993], [0.0, 5.928, 27.417], [0.0, 3.952, 28.842], [1.976, 3.952, 30.266], [1.976, 5.928, 31.691], [0.0, 5.928, 33.115], [3.952, 0.0, 17.446], [5.928, 0.0, 18.87], [5.928, 1.976, 20.295], [3.952, 1.976, 21.719], [3.952, 0.0, 23.144], [5.928, 0.0, 24.568], [5.928, 1.976, 25.993], [3.952, 1.976, 27.417], [3.952, 0.0, 28.842], [5.928, 0.0, 30.266], [5.928, 1.976, 31.691], [3.952, 1.976, 33.115], [3.952, 3.952, 17.446], [5.928, 3.952, 18.87], [5.928, 5.928, 20.295], [3.952, 5.928, 21.719], [3.952, 3.952, 23.144], [5.928, 3.952, 24.568], [5.928, 5.928, 25.993], [3.952, 5.928, 27.417], [3.952, 3.952, 28.842], [5.928, 3.952, 30.266], [5.928, 5.928, 31.691], [3.952, 5.928, 33.115]]}, "superlattice_after_relaxing": {"cell_A": [[7.904, 0.0, 0.0], [0.0, 7.904, 0.0], [0.0, 0.0, 33.828]], "symbols": ["Si", "Si", "Si", "Ge", "Ge", "Si", "Ge", "Ge", "Ge", "Ge", "Ge", "Si", "Ge", "Ge", "Ge", "Si", "Ge", "Si", "Ge", "Ge", "Ge", "Ge", "Ge", "Ge", "Si", "Ge", "Ge", "Ge", "Ge", "Ge", "Ge", "Si", "Si", "Si", "Si", "Ge", "Ge", "Ge", "Ge", "Si", "Ge", "Si", "Ge", "Ge", "Si", "Ge", "Ge", "Ge", "Ge", "Ge", "Ge", "Ge", "Ge", "Ge", "Ge", "Ge", "Ge", "Ge", "Ge", "Ge", "Ge", "Ge", "Ge", "Ge", "Ge", "Ge", "Ge", "Ge", "Ge", "Ge", "Ge", "Ge", "Ge", "Ge", "Ge", "Ge", "Ge", "Ge", "Ge", "Ge", "Ge", "Ge", "Ge", "Ge", "Ge", "Ge", "Ge", "Ge", "Ge", "Ge", "Ge", "Ge", "Ge", "Ge", "Ge", "Ge"], "positions_A": [[0.004, 7.911, 0.716], [1.946, 0.024, 2.079], [1.974, 1.949, 3.446], [0.031, 1.966, 4.85], [0.032, 7.873, 6.275], [1.976, 7.89, 7.683], [1.972, 1.946, 9.052], [0.006, 1.938, 10.49], [0.003, 3.946, 0.672], [1.998, 3.926, 2.078], [1.947, 5.955, 3.458], [0.006, 5.937, 4.86], [0.005, 3.982, 6.237], [1.967, 3.969, 7.682], [1.976, 5.962, 9.109], [0.01, 5.966, 10.495], [3.947, 7.904, 0.729], [5.958, 7.903, 2.057], [5.929, 1.943, 3.453], [3.92, 1.957, 4.849], [3.92, 7.9, 6.299], [5.928, 7.893, 7.678], [5.933, 1.973, 9.077], [3.946, 1.992, 10.489], [3.949, 3.953, 0.684], [5.906, 3.956, 2.066], [5.957, 5.964, 3.469], [3.947, 5.946, 4.859], [3.947, 3.955, 6.261], [5.937, 3.965, 7.676], [5.928, 5.933, 9.134], [3.942, 5.917, 10.495], [0.005, 7.88, 11.886], [1.947, 0.011, 13.249], [1.975, 1.948, 14.599], [0.027, 1.973, 15.998], [0.013, 3.978, 11.833], [2.001, 3.939, 13.25], [1.949, 5.957, 14.646], [0.0, 5.93, 16.038], [3.948, 7.876, 11.893], [5.957, 7.891, 13.226], [5.929, 1.951, 14.594], [3.925, 1.959, 15.999], [3.941, 3.982, 11.839], [5.905, 3.968, 13.213], [5.956, 5.955, 14.641], [3.953, 5.944, 16.04], [0.004, -0.02, 17.421], [1.967, -0.003, 18.87], [1.968, 1.979, 20.286], [-0.0, 1.978, 21.719], [-0.001, -0.002, 23.14], [1.977, -0.001, 24.565], [1.976, 1.976, 25.994], [-0.001, 1.975, 27.421], [-0.001, -0.001, 28.85], [1.984, 0.001, 30.266], [1.979, 1.969, 31.7], [-0.001, 1.939, 33.119], [0.005, 3.971, 17.413], [1.972, 3.954, 18.856], [1.975, 5.924, 20.291], [-0.003, 5.924, 21.713], [-0.001, 3.953, 23.143], [1.976, 3.952, 24.565], [1.977, 5.927, 25.993], [-0.0, 5.928, 27.42], [-0.001, 3.952, 28.847], [1.97, 3.951, 30.279], [1.976, 5.935, 31.697], [0.006, 5.966, 33.131], [3.948, 0.009, 17.46], [5.937, 0.004, 18.861], [5.936, 1.979, 20.285], [3.952, 1.977, 21.705], [3.953, 0.0, 23.135], [5.926, -0.0, 24.567], [5.928, 1.976, 25.994], [3.952, 1.98, 27.421], [3.953, -0.001, 28.837], [5.92, -0.003, 30.269], [5.925, 1.969, 31.698], [3.953, 1.994, 33.134], [3.947, 3.942, 17.427], [5.931, 3.946, 18.846], [5.929, 5.924, 20.277], [3.955, 5.926, 21.71], [3.953, 3.95, 23.138], [5.927, 3.951, 24.567], [5.927, 5.927, 25.993], [3.952, 5.924, 27.42], [3.953, 3.953, 28.857], [5.933, 3.954, 30.283], [5.927, 5.935, 31.709], [3.945, 5.91, 33.133]]}, "run_times": ["r²SCAN+rVV10 relaxation of a strained layer in VASP, 2 runs (4 to 32 atoms): 114 to 2,264 s each on 16 vCPUs (AMD EPYC, Intel Xeon).", "r²SCAN and HSE06 levels of a strained layer in VASP, 2 runs (4 to 32 atoms): 163 to 2,784 s each on 16 vCPUs (AMD EPYC).", "r²SCAN levels of a strained layer, without and with spin–orbit coupling, in VASP, 2 runs (4 to 32 atoms): 74 to 844 s each on 16 vCPUs (AMD EPYC).", "r²SCAN relaxation of the superlattice in VASP (96 atoms): 820 s on 60 vCPUs (Intel Xeon)."]}